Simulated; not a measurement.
{"material": "amorphous SiO₂/largely crystalline HfO₂ with an oxide layer of 75% Pa and 25% Ga", "family": "dipole layers between amorphous silica and largely crystalline hafnia", "design": {"dopant": "Pa", "codopant": "Ga", "share": 25}, "added_cations_1e14_per_cm2": {"Ga": 1.81, "Pa": 5.44}, "method": "Learned potentials made this structure. NEP89 quenched the two films, and PET-MAD relaxed them, and then, with every mass set to 25 u, melted the middle of the stack at 5000 K, held it at 3200 K for 4.5 ps, cooled it to 1400 K in 9 ps and then to 100 K, and relaxed it. r²SCAN at 500 eV (PAW, Γ point, dipole correction) then relaxed it for up to 12 steps, towards 0.12 eV/Å. Atoms tagged 0 stayed where the potentials put them, and those tagged 2 moved as one body. The undoped stacks' and crystalline oxides' values were calculated beforehand in the DFT code, with the same PAW files. A threshold shift is the vacuum step of a blank, which is the same stack with a layer of HfO₂, less this stack's.", "check_against_measurements": "This method missed its check: for six elements, differences between mean shifts were 0.32 V off, where 0.25 was allowed and predicting no change gives 0.44. That supports a large change's direction, and not its size. The other quantities are unchecked. No measured shift was compared for Ga. No measured shift was compared for Pa.", "limits": "There is no silicon channel, gate metal or fixed charge, and the layer was put at the interface by hand. The potentials have no explicit long-range electrostatics. PET-MAD's energies favour large dipoles more than r²SCAN's do, so it probably exaggerates differences between layers. The slab's free faces can set its gap. The melt's height is fixed by an assumed volume for each oxide, which the added thickness mostly repeats.", "note": "This is one small glass. Its step scatters from glass to glass by 0.6 to 1.2 V, depending on the layer, so only the mean of many is a prediction. A state's shares are as the DFT code divides it among the atoms, and another division would give other shares.", "zero_of_the_shifts": "The blank only adds HfO₂ to HfO₂, which should shift nothing, yet its vacuum step lies 0.26 ± 0.05 V from that of the stack with no layer, for an unknown cause. So the zero of these shifts is unsure by about that much, and those from the blank were mostly more negative than the measured ones. This layer's mean shift is negative from the blank and positive from the stack with no layer, so the calculation doesn't show which way it moves a threshold.", "threshold_shift_of_all_cells_V": {"mean": -0.136, "standard_error": 0.065, "cells": 128, "mean_from_the_stack_with_no_layer": 0.129}, "r2SCAN": {"vacuum_step_hafnia_less_silica_eV": -1.575, "slab_gap_eV": 2.732, "highest_filled_state_shares": {"O": 0.93, "Si": 0.0, "Hf": 0.02, "Pa": 0.04, "Ga": 0.0}, "lowest_empty_state_shares": {"O": 0.12, "Si": 0.0, "Hf": 0.0, "Pa": 0.87, "Ga": 0.0}, "threshold_shift_V": 0.056, "largest_force_left_eV_per_angstrom": 0.087, "dopants": {"Ga": {"effective_coordination_number": 4.12, "oxygen_bond_angstrom": 1.877, "share_of_its_oxygens_on_Si": 0.44, "share_of_its_oxygens_on_Hf": 0.67}, "Pa": {"effective_coordination_number": 5.28, "oxygen_bond_angstrom": 2.176, "share_of_its_oxygens_on_Si": 0.5, "share_of_its_oxygens_on_Hf": 0.35}}, "Si_O_Si_bridges": 40, "oxygens_on_one_Si": 16, "O_O_bonds": 0}, "structure_from_the_learned_potentials": {"cell_angstrom": [10.5, 10.5, 30.0], "elements": "O Si O Si O O O Si O O Si Si O O Si Si O Si O Si O O O O O O Si O O Si Si O Si O O O O O O O O O Si O Si Si Si Si O O O O O O O O Si Si O O O O Si Si O O Si O O O O Si O O Hf O Hf O O O O O O O Hf Hf O Hf O O O O O O O O O O O Hf O Hf O O O Hf Hf O Hf O Hf O O O O Hf O O O O O Hf Hf Hf O Hf O Hf O O O O O Hf Hf O Hf Hf Hf O Hf O Hf O Pa Ga O Ga Pa O Pa O O Pa O O O O O Pa O O Pa O O O O O O O", "tags": "10011010111001110001011000111001110010000001100101111000100010110011111012112111111111122212211122222221211122212221212122211111222121122221112211111111111111111111111111", "positions_angstrom": [[4.087, 9.84, 12.3], [8.084, 5.656, 6.814], [2.458, 1.23, 8.01], [10.187, 7.609, 14.622], [4.112, 6.098, 10.112], [4.621, 7.228, 5.719], [2.411, 2.991, 10.073], [8.967, 0.831, 7.398], [5.56, 2.497, 16.964], [5.897, 8.396, 10.919], [2.067, 3.302, 11.628], [7.81, 8.662, 7.016], [7.625, 8.585, 8.649], [8.426, 6.955, 10.901], [3.126, 6.239, 11.399], [6.667, 9.335, 9.843], [8.011, 5.58, 8.443], [2.859, 3.557, 5.981], [8.404, 7.239, 6.487], [9.021, 8.062, 11.948], [5.014, 1.647, 7.457], [6.75, 6.866, 16.009], [9.982, 1.906, 14.439], [6.356, 9.006, 6.384], [0.539, 3.223, 8.179], [4.599, 8.04, 8.183], [6.984, 1.576, 11.273], [9.136, 4.531, 10.425], [3.091, 9.282, 15.032], [5.016, 5.669, 6.133], [3.93, 6.607, 8.609], [10.073, 7.4, 12.984], [1.242, 7.382, 9.432], [0.446, 3.242, 11.802], [9.648, 1.973, 6.45], [4.716, 5.544, 7.711], [9.677, 9.168, 10.917], [10.43, 6.488, 9.167], [6.643, 5.344, 6.049], [5.637, 10.237, 8.972], [2.336, 6.854, 8.367], [2.965, 3.714, 7.593], [6.07, 1.26, 8.604], [8.559, 2.186, 11.435], [7.11, 5.358, 16.531], [10.417, 3.417, 6.66], [4.815, 8.59, 6.653], [2.437, 8.066, 15.884], [9.85, 0.458, 8.693], [6.363, 1.804, 12.72], [5.711, 5.184, 17.415], [2.681, 2.164, 12.572], [1.801, 7.062, 10.917], [3.967, 4.629, 5.386], [7.546, 1.38, 7.957], [0.984, 8.976, 9.258], [4.938, 8.471, 12.28], [3.644, 0.997, 6.868], [3.87, 9.921, 6.438], [9.304, 4.615, 6.429], [6.131, 2.144, 9.989], [1.226, 3.705, 5.678], [8.979, 5.955, 9.71], [9.384, 3.621, 11.703], [8.76, 9.914, 6.611], [3.258, 1.998, 5.622], [0.05, 10.118, 9.88], [4.326, 3.147, 14.539], [7.387, 0.041, 10.749], [0.991, 10.26, 13.5], [1.215, 7.481, 15.022], [2.073, 2.758, 8.545], [7.803, 0.549, 14.905], [3.344, 9.057, 22.792], [8.843, 3.783, 18.985], [3.238, 4.155, 17.304], [1.592, 7.943, 23.077], [10.163, 7.956, 19.011], [3.903, 9.975, 19.904], [2.865, 4.655, 19.833], [8.563, 7.769, 20.977], [8.697, 2.553, 20.916], [5.046, 2.169, 20.855], [5.343, 5.122, 20.124], [3.181, 1.152, 20.495], [3.498, 6.365, 20.435], [6.575, 10.332, 19.351], [10.343, 0.03, 24.18], [8.591, 4.128, 24.606], [5.09, 4.127, 24.614], [1.648, 7.284, 20.836], [8.594, 1.322, 24.555], [1.594, 9.382, 24.604], [9.429, 6.312, 15.244], [8.474, 5.245, 20.369], [10.425, 2.45, 18.904], [10.342, 9.057, 22.791], [8.591, 9.379, 24.606], [5.092, 6.57, 24.557], [3.344, 5.277, 24.182], [10.339, 1.28, 22.596], [3.344, 0.026, 24.183], [1.589, 6.571, 24.549], [8.676, 0.038, 20.607], [1.588, 1.323, 24.553], [10.368, 1.159, 20.435], [1.648, 3.642, 18.616], [9.614, 9.046, 15.193], [6.842, 0.028, 24.182], [3.345, 3.808, 22.791], [8.59, 2.692, 23.08], [6.946, 7.665, 18.976], [6.838, 3.808, 22.793], [3.344, 1.28, 22.6], [5.093, 9.378, 24.61], [2.599, 3.596, 15.48], [6.837, 6.531, 22.6], [4.003, 7.171, 18.686], [6.84, 9.059, 22.79], [1.532, 2.374, 20.985], [10.342, 6.53, 22.596], [8.591, 7.943, 23.08], [6.841, 5.276, 24.184], [10.251, 6.537, 20.43], [5.151, 7.704, 20.97], [8.417, 9.143, 19.17], [6.92, 2.987, 19.126], [5.182, 8.861, 19.037], [1.595, 4.129, 24.606], [3.343, 6.531, 22.599], [5.096, 1.321, 24.559], [7.892, 9.624, 17.148], [8.593, 6.568, 24.55], [4.868, 3.587, 18.592], [6.829, 6.379, 20.518], [10.343, 3.806, 22.791], [5.092, 7.94, 23.081], [1.594, 2.692, 23.079], [10.343, 5.277, 24.179], [3.236, 2.216, 18.835], [6.957, 1.45, 20.459], [1.415, 10.359, 20.144], [5.091, 2.69, 23.083], [6.841, 1.282, 22.599], [9.81, 0.438, 12.786], [1.043, 9.2, 18.731], [0.552, 0.668, 10.975], [4.848, 6.828, 16.988], [3.148, 0.512, 13.89], [5.231, 0.358, 15.002], [9.813, 4.197, 15.082], [5.826, 8.38, 13.643], [5.241, 8.771, 17.007], [6.735, 9.093, 15.365], [2.703, 4.779, 11.934], [8.694, 2.27, 16.908], [2.223, 1.658, 15.463], [10.056, 10.404, 18.361], [8.272, 9.146, 12.894], [6.174, 2.284, 15.014], [3.429, 6.784, 15.923], [8.378, 5.066, 17.493], [9.508, 0.586, 16.305], [3.973, 7.16, 12.406], [7.279, 4.284, 15.321], [1.2, 4.406, 14.294], [1.975, 8.716, 17.307], [0.733, 3.765, 16.731], [8.9, 4.21, 13.103], [0.205, 4.979, 19.27]]}, "structure_after_r2SCAN": {"cell_angstrom": [10.5, 10.5, 30.0], "elements": "O Si O Si O O O Si O O Si Si O O Si Si O Si O Si O O O O O O Si O O Si Si O Si O O O O O O O O O Si O Si Si Si Si O O O O O O O O Si Si O O O O Si Si O O Si O O O O Si O O Hf O Hf O O O O O O O Hf Hf O Hf O O O O O O O O O O O Hf O Hf O O O Hf Hf O Hf O Hf O O O O Hf O O O O O Hf Hf Hf O Hf O Hf O O O O O Hf Hf O Hf Hf Hf O Hf O Hf O Pa Ga O Ga Pa O Pa O O Pa O O O O O Pa O O Pa O O O O O O O", "tags": "10011010111001110001011000111001110010000001100101111000100010110011111012112111111111122212211122222221211122212221212122211111222121122221112211111111111111111111111111", "positions_angstrom": [[4.271, 9.769, 12.263], [8.084, 5.656, 6.814], [2.458, 1.23, 8.01], [10.486, 7.433, 14.461], [4.118, 6.066, 10.096], [4.621, 7.228, 5.719], [2.488, 2.943, 10.059], [8.967, 0.831, 7.398], [5.887, 2.194, 16.868], [5.932, 8.291, 10.851], [2.146, 3.239, 11.618], [7.81, 8.662, 7.016], [7.625, 8.585, 8.649], [8.436, 6.896, 10.888], [3.131, 6.195, 11.378], [6.657, 9.301, 9.816], [8.011, 5.58, 8.443], [2.859, 3.557, 5.981], [8.404, 7.239, 6.487], [9.072, 7.975, 11.919], [5.014, 1.647, 7.457], [7.046, 6.607, 15.816], [10.171, 1.774, 14.327], [6.356, 9.006, 6.384], [0.539, 3.223, 8.179], [4.599, 8.04, 8.183], [7.094, 1.504, 11.229], [9.17, 4.47, 10.386], [3.344, 9.117, 14.886], [5.016, 5.669, 6.133], [3.93, 6.607, 8.609], [10.229, 7.321, 12.839], [1.247, 7.377, 9.429], [0.529, 3.172, 11.707], [9.648, 1.973, 6.45], [4.716, 5.544, 7.711], [9.671, 9.157, 10.929], [10.43, 6.488, 9.167], [6.643, 5.344, 6.049], [5.637, 10.237, 8.972], [2.336, 6.854, 8.367], [2.965, 3.714, 7.593], [6.07, 1.26, 8.604], [8.667, 2.104, 11.386], [7.4, 5.125, 16.397], [10.417, 3.417, 6.66], [4.815, 8.59, 6.653], [2.75, 7.821, 15.658], [9.85, 0.458, 8.693], [6.526, 1.685, 12.704], [6.015, 4.919, 17.271], [2.746, 2.107, 12.577], [1.815, 7.035, 10.906], [3.967, 4.629, 5.386], [7.546, 1.38, 7.957], [0.984, 8.976, 9.258], [5.026, 8.339, 12.239], [3.644, 0.997, 6.868], [3.87, 9.921, 6.438], [9.304, 4.615, 6.429], [6.192, 2.115, 10.007], [1.226, 3.705, 5.678], [8.996, 5.907, 9.698], [9.477, 3.554, 11.648], [8.76, 9.914, 6.611], [3.258, 1.998, 5.622], [0.035, 10.095, 9.859], [4.507, 2.628, 14.5], [7.416, -0.042, 10.743], [1.193, 10.222, 13.41], [1.542, 7.291, 14.732], [2.073, 2.758, 8.545], [8.153, 0.329, 14.826], [3.775, 8.669, 22.594], [9.229, 3.405, 18.738], [3.57, 3.837, 17.126], [2.023, 7.554, 22.879], [10.567, 7.575, 18.823], [4.239, 9.607, 19.627], [3.351, 4.274, 19.623], [8.975, 7.409, 20.785], [9.129, 2.195, 20.707], [5.452, 1.8, 20.67], [5.757, 4.789, 19.982], [3.591, 0.78, 20.298], [3.918, 6.012, 20.243], [6.964, 9.964, 19.225], [10.774, -0.358, 23.982], [9.022, 3.739, 24.408], [5.521, 3.738, 24.416], [2.061, 6.918, 20.636], [9.025, 0.933, 24.357], [2.026, 8.993, 24.406], [9.762, 6.144, 15.121], [8.866, 4.898, 20.117], [10.825, 2.051, 18.682], [10.773, 8.669, 22.593], [9.022, 8.991, 24.408], [5.523, 6.182, 24.359], [3.775, 4.889, 23.984], [10.77, 0.892, 22.398], [3.775, -0.362, 23.985], [2.02, 6.183, 24.351], [9.08, -0.319, 20.428], [2.019, 0.934, 24.355], [10.774, 0.795, 20.244], [2.033, 3.272, 18.466], [9.952, 8.875, 15.055], [7.274, -0.36, 23.984], [3.776, 3.419, 22.593], [9.022, 2.303, 22.882], [7.365, 7.317, 18.765], [7.269, 3.42, 22.595], [3.775, 0.892, 22.402], [5.524, 8.99, 24.412], [2.796, 3.342, 15.355], [7.268, 6.143, 22.402], [4.36, 6.842, 18.491], [7.271, 8.671, 22.592], [1.945, 2.018, 20.77], [10.773, 6.141, 22.398], [9.022, 7.554, 22.882], [7.272, 4.888, 23.986], [10.65, 6.16, 20.244], [5.564, 7.365, 20.764], [8.826, 8.792, 18.993], [7.311, 2.661, 18.972], [5.586, 8.518, 18.852], [2.026, 3.741, 24.408], [3.775, 6.142, 22.401], [5.527, 0.933, 24.361], [8.303, 9.436, 17.015], [9.025, 6.18, 24.352], [5.21, 3.291, 18.482], [7.255, 6.039, 20.319], [10.774, 3.417, 22.593], [5.523, 7.552, 22.883], [2.025, 2.303, 22.881], [10.774, 4.889, 23.981], [3.634, 1.858, 18.651], [7.367, 1.105, 20.274], [1.812, 9.972, 20.024], [5.522, 2.302, 22.885], [7.272, 0.894, 22.401], [9.966, 0.348, 12.774], [1.48, 8.796, 18.626], [0.582, 0.618, 10.96], [5.142, 6.558, 16.773], [3.373, 0.408, 13.844], [5.616, 0.051, 14.876], [10.036, 4.016, 15.033], [5.947, 8.121, 13.56], [5.608, 8.479, 16.824], [7.031, 8.87, 15.141], [2.745, 4.732, 11.918], [9.025, 2.054, 16.818], [2.344, 1.399, 15.413], [10.487, 10.034, 18.227], [8.311, 8.962, 12.949], [6.485, 2.018, 14.948], [3.741, 6.532, 15.67], [8.724, 4.779, 17.284], [9.848, 0.314, 16.267], [3.979, 7.106, 12.388], [7.528, 4.024, 15.203], [1.386, 4.222, 14.22], [2.291, 8.367, 17.116], [1.035, 3.516, 16.617], [9.078, 4.133, 13.075], [0.622, 4.582, 19.146]]}, "run_times": ["melt and quench of 2 cells with the learned potential PET-MAD, 64 runs (170 atoms): 2,707 to 6,638 s each on 4 vCPUs (AMD EPYC, Intel Xeon).", "r²SCAN relaxation, 128 runs (170 atoms): 291 to 1,567 s each on 16 vCPUs (AMD EPYC, Intel Xeon).", "HSE06 single point, 4 runs (170 atoms): 476 to 1,054 s each on 16 vCPUs (AMD EPYC, Intel Xeon)."]}